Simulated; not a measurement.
{"formula": "Na3Ce2AcTe6", "space_group": "C2/m", "property": "Bader charges", "method": {"name": "r²SCAN+rVV10, with Bader's analysis of the density", "program": "our DFT code", "known_error": "In our tests on over 100 crystals, our DFT code's and VASP's mean charges of an element differed by 0.01 e in the median, and by about 0.3 e at most, in perchlorates, where our DFT code's match a calculation with all the electrons."}, "notes": ["A Bader charge is not an oxidation state: in a salt it's usually smaller, and in an alloy it also counts how the atoms share the space.", "Our own script averages the atoms' charges, and gives any maximum of the density on a bond between two like atoms of a non-metal or metalloid to those atoms.", "The values leave out spin–orbit coupling.", "The remaining notes are on the crystal's structure and ground state.", "r²SCAN leaves the 4f electron of trivalent Ce at the Fermi level, which can make an insulator a metal. A partly filled 4f shell has several states in r²SCAN, and a calculation can end in one that is up to 0.1 eV per atom above the lowest.", "r²SCAN+rVV10 can choose the wrong magnetic order, or give one to a crystal that really has none."], "caution": "The crystal's structure or ground state is in some doubt; see the notes after the results.", "structure": {"cell": {"a": 8.025, "b": 13.903, "c": 7.88, "beta": 109.93}, "sites": [["Na", "2a", 0, 0, 0], ["Na", "4g", 0, 0.3356, 0], ["Ce", "4h", 0, 0.1669, 0.5], ["Ac", "2d", 0, 0.5, 0.5], ["Te", "4i", 0.2398, 0, 0.7473], ["Te", "8j", 0.2461, 0.1715, 0.2537]], "relaxed_in": "r²SCAN+rVV10", "starting_structure": "a calculated one from the Alexandria database"}, "values": {"mean_charges_e": {"Na": 0.86, "Ce": 1.72, "Ac": 1.9, "Te": -1.32}, "mean_basin_volumes_Å3": {"Na": 10.4, "Ce": 22.9, "Ac": 27.1, "Te": 51.5}}, "ground_state": {"method": "r²SCAN+rVV10", "program": "our DFT code", "energy_above_hull_meV_per_atom": 2, "magnetic_order": "antiferromagnetic"}, "notes_on_the_results": {"notes": ["The remaining notes are on the crystal's structure and ground state.", "Beside the open 4f shell of trivalent Ce, the gap in r²SCAN+rVV10 usually opens at the 4f levels, and one of this size was typically a third of HSE06's in our tests."]}, "run_times": {"this_property": ["Our DFT code, r²SCAN+rVV10 single point with Bader charges (12 atoms, 96 k-points, spin-polarised): 2.1 min on 16 vCPUs (Intel Xeon)."]}}